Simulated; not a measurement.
{"step": "H in the N vacancy → the vacancy + H on a nearby anion, in a cell of charge +2", "site": "a vacancy of N", "place": "0.9 Å into the GaN from interface 2, the N face, (000-1), of GaN under HfO₂", "stack": "HfO₂ on GaN(0001)", "series": ["the step H in the N vacancy → the vacancy + H on a nearby anion, in a cell of charge +2, at the N vacancy of GaN in a stack of HfO₂ on GaN(0001), by its depth at interface 2, the N face, (000-1), of GaN under HfO₂"], "model": "The clean cell has 263 atoms and is 11.5 × 11.5 Å in the plane. It repeats 13 Å of GaN and 10 Å of amorphous HfO₂, with no vacuum. The cell is a periodic stack of 13 Å of GaN(0001), at its own r²SCAN lattice in the plane, and 10 Å of amorphous HfO₂, of about 9.7 g/cm³. The channel's two faces have 14 Ga–O, 12 N–Hf, 3 N–H and 1 Ga–H bonds. The film has just enough oxygen to close every shell. The learned potentials NEP89 and PET-MAD melted the film and cooled it over about 110 ps, with restraints that kept the faces' chosen bonds, the layers and a small dipole, and kept it from crystallising. It was chosen from several such quenches for a clean gap and a weak field in the channel, in r²SCAN. r²SCAN made and undid 12 defects in it, to let it settle, and relaxed its atoms and its period. A real interface has many local structures, and this is only one model.", "method": "Plane-wave PAW DFT in our DFT code, with waves that fade out about a cutoff of 510 eV and end at 561, the one k-point (¼, ¼, ¼) and 0.01 eV of Gaussian smearing. A model of springs sketched routes for this step, with its possible partners and the sides from which they meet. A learned potential followed those, and proposed 4 routes. The meta-GGA r²SCAN took a single point at each one's top, and relaxed the ends of each, with all atoms free in a fixed lattice. It ran a climbing-image nudged elastic band of five inner images on 1 of them. The screened hybrid HSE06 then relaxed that route's ends and band again. The values in the double range-separated hybrid HISS are single points on HSE06's structures. A charge's periodic images are removed by this study's own solution of Komsa and Pasquarello's model for layered dielectrics. A band edge is the bulk's in the same functional, lined up by the potential in its layer. Every functional's start, top and end were solved with a search for lower electronic states. This is one step at one site of one model, and another mechanism can be lower. The energies have no vibrations, tunnelling or temperature.", "known_errors": "Against 10 measured activation energies of H₂'s reaction with dangling bonds and of the H's loss, with zero-point terms, HSE06 was 0.35 eV off on average (16% of their size). That missed our marks, but beat predicting no change between like cases. The others' mean misses were: HISS 0.36 eV (17%), r²SCAN 0.39 eV (18%). At the Si and Ge of a channel, its barriers counted from H₂ in the gas were on average 0.33 eV too low (21%), and its energies to free an H atom 0.48 eV too high (18%). Some of the measured barriers count from H₂ dissolved in the oxide, which could move that first error by 0.1 eV (6%) either way. Those are all in Si, SiGe, SiC or SiO₂, and no other material's, passivant's or step's energy was checked. In 162 cases drawn at random, a wider search from another seed found a top over 0.1 eV lower in r²SCAN for 11, by up to 1.05 eV (65% of its barrier). In 124 cases, VASP's r²SCAN barrier on the same structures differed by 0.01 eV on average (0.9%).", "notes": ["In r²SCAN another route's end, with the products placed otherwise, lies 0.11 eV under this one's, so the barrier from there is that much higher."], "conventions": "The reaction energy is the end's less the start's. Each is this route's own local minimum, with the reactants or the products side by side, and their lowest form can lie well under it. Atoms keep their numbers in the clean stack, but for added ones and the site's own H, which follow those, and z runs across the layers. Each near atom is given in one periodic image, so a bond may cross the cell's edge. An IAO charge is an atom's charge in our DFT code's intrinsic atomic orbitals. This thin cell's gap is wider than the bulk's, so it can hold a carrier on atoms that it would leave in a thick layer.", "bonds_in_HSE06": {"broken": ["Ga18–O237", "Ga19–H264", "Ga22–H264", "O240–Hf263"], "formed": ["O217–H264"]}, "barrier_eV": {"HSE06": 2.05, "HISS": 2.39, "r²SCAN": 1.98}, "reverse_barrier_eV": {"HSE06": 1.17, "HISS": 1.25, "r²SCAN": 1.07}, "reaction_energy_eV": {"HSE06": 0.88, "HISS": 1.14, "r²SCAN": 0.92}, "agreement_of_the_functionals": {"spread_of_the_barrier": "0.41 eV, or 20% of HSE06's barrier", "all_give_the_reaction_energy_one_sign": true}, "paths": {"HSE06": {"distance_along_it_angstrom": [0.0, 0.74, 1.46, 2.15, 2.75, 3.34, 4.05], "uncorrected_energy_eV": [0.0, 0.09, 0.73, 2.05, 1.23, 0.96, 0.85], "lengths_angstrom": {"Ga18–O237": [1.95, 1.97, 2.01, 2.05, 2.12, 2.27, 2.78], "Ga19–H264": [1.83, 1.85, 1.86, 1.98, 2.23, 2.37, 2.43], "Ga22–H264": [1.76, 1.76, 1.93, 2.35, 2.77, 3.16, 3.39], "O217–H264": [3.24, 2.97, 2.26, 1.4, 0.98, 0.98, 0.98], "O240–Hf263": [2.53, 2.84, 2.97, 3.02, 3.07, 3.09, 3.1], "Hf255–H264": [2.99, 2.87, 2.51, 2.32, 2.43, 2.72, 2.83]}}, "r²SCAN": {"distance_along_it_angstrom": [0.0, 0.71, 1.38, 2.18, 2.73, 3.45, 4.1], "uncorrected_energy_eV": [0.0, 0.08, 0.57, 1.99, 1.32, 0.99, 0.9], "lengths_angstrom": {"Ga18–O237": [1.95, 1.97, 2.01, 2.06, 2.13, 2.33, 2.81], "Ga19–H264": [1.82, 1.82, 1.83, 1.96, 2.2, 2.39, 2.42], "Ga22–H264": [1.75, 1.75, 1.87, 2.33, 2.71, 3.19, 3.37], "O217–H264": [3.25, 3.0, 2.36, 1.39, 0.99, 0.98, 0.99], "O240–Hf263": [2.52, 2.8, 2.94, 3.0, 3.05, 3.07, 3.09], "Hf255–H264": [2.99, 2.89, 2.56, 2.33, 2.42, 2.77, 2.85]}}}, "hydrogen's_vibrations_in_r²SCAN": {"moving_atoms_with_all_others_held": ["H264"], "harmonic_modes_per_cm": {"start": [735, 965, 1298], "top": ["1347i", 935, 1159], "end": [846, 1059, 3182]}, "zero_point_energy_to_add_eV": {"barrier": {"H": -0.056, "D": -0.04}, "reverse_barrier": {"H": -0.186, "D": -0.131}, "reaction_energy": {"H": 0.129, "D": 0.092}}}, "rates": {"about": "Estimates as (kT/h) exp(−barrier/kT), with any zero-point term above, and with no entropy or tunnelling. They are for atoms that already lie as at that end, so the supply of a reactant isn't in them. A barrier under 0.15 eV has none, nor has a path with no top between its ends, or an end that is held or that lies over a dip. The isotope ratio is from the harmonic partition functions of the modes above. An error of 0.1 eV is a factor of 18 at 125 °C, and of 6 at 400 °C.", "forward at 125 °C": {"log10_per_second": {"HSE06": -12.3, "HISS": -16.6, "r²SCAN": -11.4}, "spread_in_decades": 5.2, "rate_over_that_with_D_for_every_moving_H": 1.7}, "forward at 400 °C": {"log10_per_second": {"HSE06": -1.8, "HISS": -4.3, "r²SCAN": -1.3}, "spread_in_decades": 3.0, "rate_over_that_with_D_for_every_moving_H": 1.5}, "reverse at 125 °C": {"log10_per_second": {"HSE06": 0.5, "HISS": -0.5, "r²SCAN": 1.7}, "spread_in_decades": 2.2, "rate_over_that_with_D_for_every_moving_H": 5.0}, "reverse at 400 °C": {"log10_per_second": {"HSE06": 5.8, "HISS": 5.2, "r²SCAN": 6.5}, "spread_in_decades": 1.3, "rate_over_that_with_D_for_every_moving_H": 2.6}}, "electrons_in_HSE06": {"gap of GaN, eV": 3.21, "start": {"iao_charges": {"H264": -0.16, "Ga22": 0.72, "Ga18": 0.86, "Ga19": 0.77, "Hf255": 1.45, "O217": -0.76}, "localised orbitals over the valence edge of GaN": [{"eV": 3.71, "spin": "both", "filling": 0.0, "largest_shares": {"H264": 0.09, "Ga19": 0.07, "Ga22": 0.06, "N8": 0.04}}]}, "top": {"iao_charges": {"H264": 0.17, "Ga22": 0.55, "Ga18": 0.83, "Ga19": 0.63, "Hf255": 1.42, "O217": -0.77}, "localised orbitals over the valence edge of GaN": [{"eV": -0.18, "spin": "both", "filling": 1.0, "largest_shares": {"H264": 0.16, "O217": 0.1, "Ga22": 0.08, "N5": 0.07}}, {"eV": 3.61, "spin": "both", "filling": 0.0, "largest_shares": {"H264": 0.08, "Ga18": 0.08, "Ga22": 0.07, "Ga19": 0.05}}]}, "end": {"iao_charges": {"H264": 0.37, "Ga22": 0.49, "Ga18": 0.69, "Ga19": 0.6, "Hf255": 1.42, "O217": -0.74}, "localised orbitals over the valence edge of GaN": [{"eV": 0.06, "spin": "both", "filling": 1.0, "largest_shares": {"Ga22": 0.17, "Ga19": 0.12, "Ga18": 0.08, "N37": 0.05}}, {"eV": 3.39, "spin": "both", "filling": 0.0, "largest_shares": {"Ga18": 0.23, "Ga22": 0.11, "Ga19": 0.06, "N33": 0.04}}]}}, "ends_in_HSE06": {"start": [{"atom": "H264", "bonds_angstrom": {"Ga22": 1.761, "Ga19": 1.83}, "bond_angles_degrees": [133.0]}, {"atom": "Ga22", "bonds_angstrom": {"H264": 1.761, "N37": 1.888, "N9": 1.908, "N8": 1.932}, "bond_angles_degrees": [102.9, 103.7, 104.5, 113.1, 115.4, 116.7]}, {"atom": "Ga18", "bonds_angstrom": {"N13": 1.917, "N3": 1.937, "O237": 1.948, "N33": 1.973}, "bond_angles_degrees": [84.6, 85.1, 105.0, 110.9, 122.4, 150.7]}, {"atom": "Ga19", "bonds_angstrom": {"H264": 1.83, "N5": 1.915, "N14": 1.934, "N34": 1.94}, "bond_angles_degrees": [97.4, 101.5, 110.2, 115.0, 115.5, 115.7]}, {"atom": "Hf255", "bonds_angstrom": {"O237": 1.929, "O220": 1.966, "O216": 1.991, "O217": 2.049, "O254": 2.095}}, {"atom": "O217", "bonds_angstrom": {"Hf227": 2.042, "Hf255": 2.049, "Hf260": 2.135}, "bond_angles_degrees": [89.9, 129.3, 140.8]}], "end": [{"atom": "H264", "bonds_angstrom": {"O217": 0.982}}, {"atom": "Ga22", "bonds_angstrom": {"N37": 1.926, "N9": 1.983, "N8": 1.984}, "bond_angles_degrees": [97.8, 109.2, 110.4]}, {"atom": "Ga18", "bonds_angstrom": {"N3": 1.925, "N13": 1.926, "N33": 1.942}, "bond_angles_degrees": [109.2, 111.5, 113.7]}, {"atom": "Ga19", "bonds_angstrom": {"N34": 1.947, "N14": 1.968, "N5": 1.991}, "bond_angles_degrees": [108.8, 109.3, 113.4]}, {"atom": "Hf255", "bonds_angstrom": {"O237": 1.91, "O254": 2.025, "O220": 2.03, "O216": 2.031, "O217": 2.267}}, {"atom": "O217", "bonds_angstrom": {"H264": 0.982, "Hf227": 2.17, "Hf255": 2.267, "Hf260": 2.271}, "bond_angles_degrees": [85.7, 96.3, 102.5, 115.7, 121.5, 133.5]}]}, "near_atoms_in_HSE06_angstrom": {"start": {"H264": [0.27, -0.39, 1.17], "O217": [-0.65, 0.01, -1.91], "Ga19": [-1.23, 0.61, 1.52], "Hf255": [0.81, -1.39, -1.6], "Ga22": [1.95, -0.26, 1.68], "O237": [-0.38, -2.32, -0.41], "N5": [-0.71, 2.32, 0.83], "O220": [1.95, 0.22, -1.55], "Hf227": [-2.62, -0.04, -1.38], "N14": [-2.87, -0.11, 0.81], "N9": [2.49, 1.41, 0.92], "Hf260": [0.75, 1.25, -2.93], "Ga23": [1.11, 2.63, 1.47], "Ga18": [-0.54, -2.94, 1.43], "O189": [-2.26, 2.04, -1.48], "N8": [3.1, -1.55, 0.83], "N34": [-1.2, 0.43, 3.45], "O206": [0.36, 3.0, -2.24], "O216": [0.91, -1.35, -3.59], "Hf213": [-1.1, 3.68, -1.02], "N37": [1.88, -0.34, 3.56], "Ga49": [0.09, -0.87, 4.1], "O254": [1.85, -3.2, -1.73], "N33": [-0.35, -2.63, 3.37], "N3": [0.93, -4.11, 0.97], "O240": [-3.13, -0.27, -3.57], "Hf250": [0.1, -4.4, -1.06], "O207": [0.03, 0.98, -4.76], "Hf263": [-5.58, -0.28, -2.96]}, "top, those over 0.1 Å from the start": {"H264": [0.0, 0.0, 0.0], "O217": [-0.41, 0.07, -1.33], "Hf255": [1.07, -1.52, -1.37], "Ga22": [1.74, -0.21, 1.56], "O237": [-0.45, -2.45, -0.61], "O220": [2.1, 0.19, -1.62], "Hf227": [-2.54, -0.11, -1.37], "Hf260": [0.81, 1.12, -2.87], "O189": [-2.21, 1.94, -1.54], "N8": [2.99, -1.51, 0.75], "O216": [0.88, -1.39, -3.36], "Hf213": [-1.06, 3.59, -1.06], "O254": [1.88, -3.37, -1.68], "O240": [-2.7, -0.29, -3.52], "Hf250": [0.01, -4.5, -1.04], "O207": [0.04, 0.89, -4.7], "Hf263": [-5.66, -0.33, -2.89]}, "end, those over 0.1 Å from the start": {"H264": [-0.4, 0.9, -0.74], "O217": [-0.52, 0.2, -1.42], "Ga19": [-1.13, 0.47, 1.53], "Hf255": [0.95, -1.53, -1.35], "Ga22": [1.72, -0.3, 1.62], "O237": [-0.71, -2.47, -1.21], "Hf227": [-2.67, -0.13, -1.37], "Hf260": [0.88, 1.1, -2.96], "Ga18": [-0.48, -2.75, 1.55], "O189": [-2.33, 1.96, -1.45], "O206": [0.36, 2.85, -2.26], "O216": [0.91, -1.27, -3.36], "Hf213": [-1.08, 3.61, -1.09], "O254": [1.85, -3.31, -1.69], "N33": [-0.35, -2.63, 3.48], "N3": [0.87, -3.95, 0.89], "O240": [-2.7, -0.3, -3.5], "Hf250": [-0.08, -4.46, -1.09], "Hf263": [-5.74, -0.34, -2.88]}}, "run_times": ["r²SCAN relaxation in our DFT code (263 atoms): 176 s on 16 vCPUs (AMD EPYC).", "r²SCAN single point with a search for lower states in our DFT code, 4 runs (263 atoms): 182 to 316 s each on 32 vCPUs (AMD EPYC).", "sketches of the reaction's routes from a model of springs: 5 s on 2 vCPUs (AMD EPYC).", "searches for saddles and their ends with a learned potential, and not DFT (263 atoms): 44 s on one shared H100.", "r²SCAN single point in our DFT code, 4 runs (263 atoms): 75 to 163 s each on 16 vCPUs (AMD EPYC, Intel Xeon).", "r²SCAN relaxation of a reaction's end in our DFT code, 8 runs (263 atoms): 197 to 557 s each on 16 vCPUs (AMD EPYC, Intel Xeon).", "r²SCAN elastic band in our DFT code (263 atoms): 734 s on 32 vCPUs (AMD EPYC).", "HSE06 relaxation in our DFT code (263 atoms): 33 s on one H200.", "HSE06 single point with a search for lower states in our DFT code, 4 runs (263 atoms): 1,140 to 2,388 s each on 32 vCPUs (AMD EPYC, Intel Xeon).", "HSE06 relaxation of a reaction's end in our DFT code, 2 runs (263 atoms): 468 to 639 s each on 32 vCPUs (AMD EPYC 9755, Intel Xeon).", "HSE06 elastic band in our DFT code (263 atoms): 127 s on one H100.", "HISS single point with a search for lower states in our DFT code, 4 runs (263 atoms): 1,188 to 1,888 s each on 32 vCPUs (AMD EPYC).", "r²SCAN displacements of hydrogen in our DFT code, 3 runs (263 atoms): 301 to 386 s each on 16 vCPUs (AMD EPYC, Intel Xeon 6975P-C)."]}